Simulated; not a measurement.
{"formula": "LaGd3O4Br4", "space_group": "Amm2", "property": "electric field gradients and quadrupole couplings", "method": {"name": "r²SCAN+rVV10", "program": "dft", "known_error": "In our tests on 74 crystals, none a known magnet or with a U, 83 quadrupole couplings lay typically 10% from the measured ones, but small ones can be far off, and in four salts with nearly degenerate d orbitals Fe's Mössbauer splittings were mostly 1.6 to 3 times too large."}, "notes": ["The gradients are for atoms at rest. Vzz is the tensor's principal value of largest size. A coupling is the size of eQVzz/h, for the isotope's tabulated quadrupole moment Q (Stone, IAEA, INDC(NDS)-0833, 2021). A site's number counts its element's sites in the structure's order.", "Spin–orbit coupling is left out, which can move the gradients at and beside Gd. In our tests it moved some heavy elements' by next to nothing, and Bi's in Bi₂Se₃ by over half.", "The gradient at Gd1 and Gd2 is less sure than the known error says: in our tests on three metals, Gd's was 0.4 to 1.6 times the measured one.", "The gradients are those of the magnetic state, whose order, uneven filling of the orbitals or slight distortion can give a site a gradient or an asymmetry that the structure's symmetry forbids. Where it makes a site's atoms differ, the largest is given. An NQR line leaves out the hyperfine field of that order, which would split it.", "The remaining notes are on the crystal's structure and ground state.", "The gap in r²SCAN+rVV10 is typically 20 to 30% too narrow, by our tests.", "r²SCAN+rVV10 can choose the wrong magnetic order, or give one to a crystal that really has none."], "caution": "The crystal's structure or ground state is in some doubt; see the notes after the results.", "structure": {"cell": {"a": 3.943, "b": 7.895, "c": 15.816}, "sites": [["La", "2a", 0, 0, 0], ["Gd", "2a", 0, 0, 0.4882], ["Gd", "4e", 0.5, 0.2488, 0.846], ["O", "2b", 0.5, 0, 0.416], ["O", "2b", 0.5, 0, 0.919], ["O", "4d", 0, 0.2468, 0.4174], ["Br", "2a", 0, 0, 0.2432], ["Br", "2a", 0, 0, 0.7488], ["Br", "4e", 0.5, 0.2356, 0.5927]], "relaxed_in": "r²SCAN+rVV10", "starting_structure": "a calculated one from the Materials Project"}, "values": {"sites": {"La": {"Vzz_1e21_V_per_m2": 7.01, "asymmetry": 0.19, "isotope": "139La", "quadrupole_coupling_size_MHz": 34.9, "highest_NQR_line_MHz": 7.46}, "Gd1": {"Vzz_1e21_V_per_m2": 16.0, "asymmetry": 0.2, "isotope": "155Gd", "quadrupole_coupling_size_MHz": 491, "highest_NQR_line_MHz": 247}, "Gd2": {"Vzz_1e21_V_per_m2": 17.1, "asymmetry": 0.02, "isotope": "155Gd", "quadrupole_coupling_size_MHz": 524, "highest_NQR_line_MHz": 262}, "O1": {"Vzz_1e21_V_per_m2": 0.42, "asymmetry": 0.57, "isotope": "17O", "quadrupole_coupling_size_MHz": 0.26, "highest_NQR_line_MHz": 0.074}, "O2": {"Vzz_1e21_V_per_m2": -1.12, "asymmetry": 0.14, "isotope": "17O", "quadrupole_coupling_size_MHz": 0.696, "highest_NQR_line_MHz": 0.208}, "O3": {"Vzz_1e21_V_per_m2": -0.72, "asymmetry": 0.51, "isotope": "17O", "quadrupole_coupling_size_MHz": 0.446, "highest_NQR_line_MHz": 0.128}, "Br1": {"Vzz_1e21_V_per_m2": -4.48, "asymmetry": 0.05, "Vzz_axis": "along c", "isotope": "79Br", "quadrupole_coupling_size_MHz": 33.4, "highest_NQR_line_MHz": 16.7}, "Br2": {"Vzz_1e21_V_per_m2": -8.56, "asymmetry": 0.01, "Vzz_axis": "along c", "isotope": "79Br", "quadrupole_coupling_size_MHz": 63.9, "highest_NQR_line_MHz": 32.0}, "Br3": {"Vzz_1e21_V_per_m2": -5.0, "asymmetry": 0.11, "Vzz_axis": "at 65° to its shortest bond (to Gd)", "isotope": "79Br", "quadrupole_coupling_size_MHz": 37.4, "highest_NQR_line_MHz": 18.7}}}, "ground_state": {"method": "r²SCAN+rVV10", "program": "dft", "energy_above_hull_meV_per_atom": 8, "magnetic_order": "antiferromagnetic", "kind_of_order_is_decided_in_this_method": false}, "notes_on_the_results": {"notes": ["By Löwdin's projections, Br1's p orbital along the axis of Vzz holds 1.83 electrons, and the two across it 1.81 each on average; Br2's p orbital along the axis of Vzz holds 1.85 electrons, and the two across it 1.80 each on average; Br3's p orbital along the axis of Vzz holds 1.83 electrons, and the two across it 1.79 each on average. These counts move charge from anions to cations, so they compare only between sites with like neighbours, and to about 0.03 electron. In our tests an imbalance of under 0.2 electron followed the gradient poorly.", "The remaining notes are on the crystal's structure and ground state.", "The magnetic order is undecided, since the lowest states are too close to rank with confidence.", "The gap depends on the order: in r²SCAN+rVV10 and on the same k-points, another state, with a net moment of 7.0 μB per formula unit, has a gap that is 0.07 eV narrower."]}, "run_times": {"this_property": ["r²SCAN+rVV10 single point with electric field gradients (24 atoms, 120 k-points, spin-polarised): 98 s on 16 vCPUs (AMD EPYC).", "r²SCAN+rVV10 single point (24 atoms, 120 k-points, spin-polarised): 3.8 min on 16 vCPUs (Intel Xeon).", "Together these used 87 vCPU-minutes."]}}